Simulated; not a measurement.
{"formula": "Eu2MgSi2O7", "space_group": "P-42_1m", "property": "orbital make-up of the electronic states", "method": {"name": "r²SCAN, with Löwdin's projections of the states", "program": "our DFT code", "known_error": "In our tests on 61 crystals, our DFT code and VASP agreed within 0.05 eV on a centre and 1 point on a share nine times in ten, but another choice of orbitals often changes a share by 10 to 60% of itself, and typically moves a centre by 0.1 eV, or by 0.3 for an early metal's d and 0.7 for a metal's p."}, "notes": ["Our DFT code projects the states on free atoms' orbitals, made orthogonal by Löwdin's method, and our own script averages over energy, so counts and shares are approximate.", "A shell's centre is the mean energy of the middle 80% of its filled states, over all its element's atoms, and its marks are the means around their 10% and 90% points. Its count includes its share of the bonds, so a formally empty shell has one too.", "What a shell has below the lowest energy that is counted, as in the 2s bands of N, O and F, is left out, so its count can be short.", "Energies are from the valence-band top, and states are counted down to −12 eV. A shell may have gaps between its marks, so its centre is a mean and needn't be a level. Weight in a distant band can pull a mark far out, and the centre too.", "The shares of the highest filled and the lowest empty state are means over any states that are degenerate with them. Those within 0.3 eV can differ, since a flatter band nearby can outweigh that state.", "The d shell of Eu is wide enough to take in part of the neighbours' states, so its weight in the filled states can be too high.", "These states are calculated without spin–orbit coupling, which would split Eu 4f.", "The remaining notes are on the crystal's structure and ground state.", "r²SCAN can make the volume of a compound of divalent Eu 5% too small.", "r²SCAN puts europium's filled 4f states too high, so the real gap may be much wider than r²SCAN's.", "r²SCAN can choose the wrong magnetic order, or give one to a crystal that really has none."], "caution": "Some of these results are doubtful; see the notes after them.", "values": {"filled_shells": {"Eu 5d": {"electrons_per_atom": 0.8, "centre_eV": -6.81, "lower_mark_eV": -9.0, "upper_mark_eV": -4.7}, "Eu 4f": {"electrons_per_atom": 7.0, "centre_eV": -0.08, "lower_mark_eV": -0.2, "upper_mark_eV": 0.0}, "Si 3p": {"electrons_per_atom": 0.8, "centre_eV": -8.2, "lower_mark_eV": -9.1, "upper_mark_eV": -6.5}, "O 2p": {"electrons_per_atom": 4.9, "centre_eV": -6.69, "lower_mark_eV": -9.0, "upper_mark_eV": -5.3}}, "shares_within_0.3_eV_of_the_valence_band_top_percent": {"Eu 4f": 99, "O 2p": 1}, "shares_within_0.3_eV_of_the_conduction_band_bottom_percent": {"Eu 5d": 11, "Eu 4f": 8, "O 2p": 5, "Si 3p": 1, "the rest": 75}, "shares_of_the_highest_filled_state_percent": {"Eu 4f": 98, "O 2p": 1}, "shares_of_the_lowest_empty_state_percent": {"Eu 4f": 20, "Eu 5d": 9, "O 2p": 3, "the rest": 69}, "other_spins_edge_below_the_valence_band_top_eV": 4.96, "other_spins_edge_above_the_conduction_band_bottom_eV": 0.29, "top_and_bottom_have_opposite_spins": false}, "structure": {"cell": {"a": 7.999, "c": 5.15}, "sites": [["Eu", "4e", 0.1644, 0.6644, 0.4912], ["Mg", "2a", 0, 0, 0], ["Si", "4e", 0.3608, 0.8608, 0.0557], ["O", "2c", 0, 0.5, 0.8395], ["O", "4e", 0.359, 0.859, 0.744], ["O", "8f", 0.0795, 0.1896, 0.801]], "relaxed_in": "r²SCAN", "starting_structure": "a measured one from the Crystallography Open Database"}, "ground_state": {"method": "r²SCAN", "program": "our DFT code", "energy_above_hull_meV_per_atom": 0, "magnetic_order": "ferromagnetic", "kind_of_order_is_decided_in_this_method": false}, "notes_on_the_results": {"notes": ["The rest of the states lies in shells that aren't named, such as most elements' outer s, or in no orbital, as between the atoms. At the conduction-band bottom it is so large that the named shells are a poor description. Most metals' empty p shells aren't projected on, so their neighbours' counts and shares take in part of that weight.", "The remaining notes are on the crystal's structure and ground state.", "The magnetic order is undecided, since the lowest states are too close to rank with confidence.", "The gap depends on the order: in r²SCAN and on the same k-points, another state, with opposed spins and no net moment, has a gap that is 0.12 eV wider."]}, "run_times": {"this_property": ["Our DFT code, r²SCAN single point with density of states (24 atoms, 96 k-points, 539-point k-mesh for the density of states, spin-polarised): 2.2 min on 16 vCPUs (AMD EPYC)."]}}